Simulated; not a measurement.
{"property": "adsorption energy", "adsorbate": "SiH2Cl2", "adsorbate_name": "dichlorosilane", "adsorbate_formula": "H2Cl2Si", "surface": "bare Al(111)", "series": ["Adsorption of the chlorosilanes on bare Al(111), changing the number of Cl", "Adsorption of SiH2Cl2 on the close-packed faces of bare metals, changing the metal"], "definition": "The energy of the slab with one adsorbate, less those of the relaxed clean slab and the free adsorbate, so that a negative one means binding. It has no zero-point, thermal or spin–orbit term.", "method": "Plane-wave PAW DFT, with a dipole correction and Gaussian smearing of 0.2 eV, extrapolated to none. r²SCAN+rVV10 relaxed the slabs at a cutoff of 570 eV with a shifted 2×2 mesh, and their energies are single points with a Γ-centred 3×3 mesh. rev-vdW-DF2 and vdW-DF2 each relaxed the lowest structure and its references again, with no search of its own (so a looser form may be lower in it) and with the slab scaled to its own lattice, at 510 eV (570 for vdW-DF2). The free adsorbate is in a box, at Γ with 0.01 eV of smearing. The DFT code's cutoffs are the middle of a smooth edge, and its single points have its search for lower electronic states. The slab's runs have no spin.", "slab": "The slab was cut from the bulk crystal, with 4 atomic layers. The lowest 2 are held at the bulk's places. Its cell has 64 Al, and one adsorbate on one side, which is 0.91 per nm².", "search": "The learned potential PET-MAD with D3 and another learned potential proposed poses from 208 starts and 48 further moves. DFT took a few steps in 7 trials, and went on to relax 3. The search was for the whole molecule, and didn't look for its reactions, whose products may lie much lower. Starts were put in contact, so a barrier may lie between the gas and a structure here.", "known_errors": "Against 16 measured energies of NH₃ and small organic molecules on Cu, Ag, Au and Pt, r²SCAN+rVV10 failed our check. It missed them by 0.22 eV on average (31% of their mean), always binding too strongly, and changes between like cases by 0.22 eV (42%). The other methods' errors in the energies were 11% in rev-vdW-DF2, 34% in vdW-DF2 and 55% in RPBE (4 cases). None of those adsorbates had Cl or Si. Against the RPA on its own structures, on Cu, Ru, Mo and TiN, r²SCAN+rVV10 bound molecules more strongly by 0.42 eV on average (44%, in 38 cases), and atoms and radicals by 0.45 eV (12%, in 17). rev-vdW-DF2 did so by 21% and 13%. In 70 random cases, two searches that were at least as thorough as this one differed by over 0.05 eV in five (by up to 1.2 eV, or about 50%), and in a sixth only one of them found a minimum with the molecule whole. So a lower structure is missed in a few per cent or more. In 25 cases, 1.3 to 2 times the area moved the energy by 0.02 eV on average (1%), and 0.19 at most. On ten metallic faces two more held layers moved CO's and O's energies by 0.06 eV on average (2%), and by 0.13 at most.", "doubts": ["Some of these results are doubtful; see the notes after them."], "adsorption_energy_eV": {"r²SCAN+rVV10": -0.71, "rev-vdW-DF2": -0.89, "vdW-DF2": null}, "why_null": {"vdW-DF2": "It didn't keep this form in that functional. It is split into ClH2Si (bonded to the surface's Al) and Cl (bonded to the surface's Al). Within the adsorbate 1 Si–Cl bond opened. Within the slab 1 Al–Al bond opened."}, "agreement": "The 2 functionals agree on the sign. They span 0.18 eV, or 25% of r²SCAN+rVV10's value.", "lower_product_from_another_start": {"about": "So in r²SCAN+rVV10 the whole adsorbate is at best metastable. The barrier to this wasn't calculated and may be high, and other products may lie lower.", "binding": "It is split into ClH2Si (bonded to the surface's Al) and Cl (bonded to the surface's Al). Within the adsorbate 1 Si–Cl bond opened.", "energy_from_the_same_zero_eV": {"r²SCAN+rVV10": -0.82, "rev-vdW-DF2": -1.0, "vdW-DF2": -0.9}}, "in_r²SCAN+rVV10": {"geometry": {"about": "A bond here is a distance within 0.4 Å of the sum of two covalent radii, or 0.3 Å with H.", "binding": "2 of its Cl are each bonded to 1 Al of the surface; its Si is bonded to 1 Al of the surface.", "bonds_to_the_surface": {"adsorbate Cl (which had bonds to 1 Si) to surface Al": {"ang": [2.34, 2.34], "bond_index_ICOBI": [0.52, 0.52]}, "adsorbate Si (which had bonds to 2 Cl and 2 H) to surface Al": {"ang": [2.52], "bond_index_ICOBI": [0.71]}}, "height_of_its_lowest_Si_over_the_outermost_Al_ang": 2.48, "its_most_changed_bonds_free_and_adsorbed_ang": {"Si–Cl": [[2.04, 2.454], [2.04, 2.451]], "Si–H": [[1.473, 1.486], [1.473, 1.485]]}, "largest_move_in_the_slab_but_for_H_ang": {"Al": 0.2}, "shortest_distance_to_its_periodic_images_ang": 7.44}, "parts_of_the_energy_eV": {"straining_the_slab": 0.18, "straining_the_adsorbate": 3.8, "joining_the_two_in_those_shapes": -4.69}, "rVV10's_term_within_the_whole_eV": -0.3, "bader_charges_e": {"warning": "Some basins in these runs were ill defined or lay off the nuclei, so these charges are less sure than usual.", "net_on_the_adsorbate's_atoms": -1.6, "at_its_closest_bonds_before_and_after": {"adsorbate Cl (which had bonds to 1 Si)": [-0.78, -0.82], "adsorbate Si (which had bonds to 2 Cl and 2 H)": [2.91, 1.39], "surface Al": [0.01, 0.57]}}, "dipole_of_the_free_adsorbate_debye": 1.12, "work_function_clean_and_covered_eV": [4.17, 4.51], "vibrations": {"about": "Harmonic and unscaled. The slab is fixed but for atoms bonded to the adsorbate (unless 6.5 or more times as heavy as their partner), so some modes are partly the slab's. The zero-point change is with all of it fixed. The adsorbed list has only modes with over 12% of their kinetic energy on the adsorbate, so it may lack the Al–Cl and Al–Si stretching against the surface, in which mostly the slab's lighter atom moves. Modes against the surface are rough, and those under 100 cm⁻¹ aren't listed.", "free_per_cm": [2277, 2264, 956, 874, 713, 596, 584, 522, 186], "adsorbed_per_cm": [2193, 2159, 853, 852, 744, 350, 314, 309, 298, 201, 199, 196, 179, 159, 149, 105], "change_of_zero_point_energy_on_adsorption_eV": -0.03}, "other_relaxed_structures": [{"binding": "No atom of it is within bonding distance of the surface, and it has no ordinary hydrogen bond.", "energy_from_the_same_zero_eV": -0.32}], "structure": {"about": "In Å, from the slab's nearest atom, with z along the outward normal.", "cell_ang": [[11.281, 0.0, 0.0], [-5.641, 9.77, 0.0], [0.0, 0.0, 28.0]], "adsorbate": ["Si 0.44 -2.49 2.29", "H 1.20 -2.49 3.57", "H -1.03 -2.50 2.55", "Cl 0.23 -0.05 2.33", "Cl 0.26 -4.94 2.33"], "nearest_atoms_of_the_slab": ["Al 0.00 0.00 0.00", "Al -0.01 -5.01 0.00", "Al 1.42 -2.49 -0.03", "Al -1.45 -2.50 -0.28", "Al 2.85 -4.94 -0.23", "Al 2.84 -0.07 -0.26", "Al 1.43 -7.41 -0.26", "Al 1.42 2.41 -0.28", "Al -1.41 2.41 -0.25", "Al -1.41 -7.40 -0.24"]}}, "as_the_other_functionals_relaxed_it": {"rev-vdW-DF2": {"lattice_longer_by_percent": 1.3, "bond_from_its_Cl_to_Al_ang": 2.35}}, "orbital_levels_from_the_vacuum_eV": {"about": "An empty level within 1.2 eV of the vacuum is left out.", "r²SCAN+rVV10": {"free_adsorbate": {"highest_filled": -8.08}}}, "notes_on_the_results": {"doubts": ["In vdW-DF2 the lower product moved an atom of the slab by 0.9 Å, against 0.3 in r²SCAN+rVV10, and opened 3 bonds in all, against 1, so that value may be for another structure.", "It counts as whole, but has 2 Si–Cl bonds stretched by over 18%, and so has gone part of the way to a reaction."]}, "runs_below": "They are those on the slab with its adsorbate, and any that ran out of memory. The references' had like inputs, and are left out with their warnings. The first steps were stopped after six on purpose, which the DFT code can call a failure.", "run_times": ["relaxations with a learned potential, and not DFT (69 atoms): 13 s on one shared H100.", "search for poses with the learned potential PET-MAD-S 1.6.0 and D3 (69 atoms): 599 s on 16 vCPUs (Intel Xeon).", "r²SCAN+rVV10 first steps from several poses in the DFT code, 2 runs (69 atoms): 195 to 315 s each on 8 vCPUs (AMD EPYC, Intel Xeon).", "r²SCAN+rVV10 relaxation, 2 runs (69 atoms): 25 to 55 s each on 8 vCPUs (AMD EPYC).", "r²SCAN+rVV10 forces at displaced structures, for vibrations, in the DFT code, 2 runs (69 atoms): 812 to 1,101 s each on 8 vCPUs (AMD EPYC).", "r²SCAN+rVV10 single point, 3 runs (69 atoms): 38 to 128 s each on 8 vCPUs (AMD EPYC).", "rev-vdW-DF2 relaxation, 2 runs (69 atoms): 67 to 71 s each on 8 vCPUs (AMD EPYC).", "rev-vdW-DF2 single point, 2 runs (69 atoms): 29 to 44 s each on 8 vCPUs (AMD EPYC).", "vdW-DF2 relaxation, 2 runs (69 atoms): 142 to 179 s each on 8 vCPUs (AMD EPYC).", "vdW-DF2 single point, 2 runs (69 atoms): 63 to 84 s each on 8 vCPUs (Intel Xeon)."]}